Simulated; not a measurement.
{"material": "amorphous SiO₂/largely crystalline HfO₂ with an oxide layer of 75% Li and 25% Al", "family": "dipole layers between amorphous silica and largely crystalline hafnia", "design": {"dopant": "Al", "codopant": "Li", "share": 75}, "added_cations_1e14_per_cm2": {"Al": 1.81, "Li": 5.44}, "method": "Learned potentials made this structure. NEP89 quenched the two films, and PET-MAD relaxed them, and then, with every mass set to 25 u, melted the middle of the stack at 5000 K, held it at 3200 K for 4.5 ps, cooled it to 1400 K in 9 ps and then to 100 K, and relaxed it. r²SCAN at 500 eV (PAW, Γ point, dipole correction) then relaxed it for up to 12 steps, towards 0.12 eV/Å. Atoms tagged 0 stayed where the potentials put them, and those tagged 2 moved as one body. The undoped stacks' and crystalline oxides' values were calculated beforehand in the DFT code, with the same PAW files. A threshold shift is the vacuum step of a blank, which is the same stack with a layer of HfO₂, less this stack's.", "check_against_measurements": "This method missed its check: for six elements, differences between mean shifts were 0.32 V off, where 0.25 was allowed and predicting no change gives 0.44. That supports a large change's direction, and not its size. The other quantities are unchecked. Measured with Al alone, in other stacks: +40 mV for each 10¹⁴/cm² (Suarez-Segovia et al., IEEE Electron Device Letters), and +0.12 V for 0.56 nm of its oxide (Zheng et al., IEEE Transactions on Electron Devices, 2022). No measured shift was compared for Li.", "limits": "There is no silicon channel, gate metal or fixed charge, and the layer was put at the interface by hand. The potentials have no explicit long-range electrostatics. PET-MAD's energies favour large dipoles more than r²SCAN's do, so it probably exaggerates differences between layers. The slab's free faces can set its gap. The melt's height is fixed by an assumed volume for each oxide, which the added thickness mostly repeats.", "note": "This is one small glass. Its step scatters from glass to glass by 0.6 to 1.2 V, depending on the layer, so only the mean of many is a prediction. A state's shares are as the DFT code divides it among the atoms, and another division would give other shares.", "zero_of_the_shifts": "The blank only adds HfO₂ to HfO₂, which should shift nothing, yet its vacuum step lies 0.26 ± 0.05 V from that of the stack with no layer, for an unknown cause. So the zero of these shifts is unsure by about that much, and those from the blank were mostly more negative than the measured ones.", "threshold_shift_of_all_cells_V": {"mean": -0.633, "standard_error": 0.081, "cells": 126, "mean_from_the_stack_with_no_layer": -0.372}, "r2SCAN": {"vacuum_step_hafnia_less_silica_eV": -1.978, "slab_gap_eV": 3.162, "highest_filled_state_shares": {"O": 0.93, "Si": 0.05, "Hf": 0.0, "Li": 0.02, "Al": 0.0}, "lowest_empty_state_shares": {"O": 0.42, "Si": 0.0, "Hf": 0.57, "Li": 0.0, "Al": 0.0}, "threshold_shift_V": 1.211, "largest_force_left_eV_per_angstrom": 0.093, "dopants": {"Al": {"effective_coordination_number": 3.93, "oxygen_bond_angstrom": 1.777, "share_of_its_oxygens_on_Si": 0.38, "share_of_its_oxygens_on_Hf": 0.62}, "Li": {"effective_coordination_number": 3.25, "oxygen_bond_angstrom": 1.94, "share_of_its_oxygens_on_Si": 0.43, "share_of_its_oxygens_on_Hf": 0.76}}, "Si_O_Si_bridges": 42, "oxygens_on_one_Si": 12, "O_O_bonds": 0}, "structure_from_the_learned_potentials": {"cell_angstrom": [10.5, 10.5, 28.0], "elements": "O Si Si O O Si Si O O Si O O O O O O Si Si O O O O O Si O O O O O Si O O Si Si Si O O O O O Si O Si O O Si O Si O O O O O O Si Si Si O Si O Si O O O O O Si Si Si O O O O O Hf O O O O O Hf O Hf O Hf O O O O Hf O O O O O Hf O Hf Hf O Hf O O Hf Hf O O O O Hf O O Hf O O Hf Hf O Hf Hf O Hf Hf O O O Hf O O O O Hf O Hf O O Hf Hf O O O O O O O O O Li O Li Li Al O O Li Li Al Li", "tags": "10001001011011011111001100001111101001110010110010011001110010110010011122221221212122121122222112222121121211221221121211111121211221122211111111111111111111", "positions_angstrom": [[10.308, 3.814, 12.461], [0.858, 0.258, 6.844], [0.683, 7.931, 6.496], [0.767, 7.976, 8.126], [3.088, 2.999, 15.906], [5.648, 7.048, 6.751], [1.409, 3.101, 6.909], [4.332, 7.408, 12.659], [6.904, 7.275, 5.698], [0.825, 2.525, 12.389], [10.232, 9.371, 12.773], [8.52, 2.298, 8.371], [4.666, 1.836, 14.119], [4.422, 9.02, 10.57], [2.857, 6.079, 8.216], [3.107, 10.434, 12.342], [1.62, 3.309, 15.211], [4.505, 3.135, 15.001], [8.912, 7.7, 11.359], [3.267, 1.067, 9.93], [10.346, 3.455, 6.651], [1.143, 9.414, 5.962], [10.407, 6.81, 13.224], [9.83, 10.335, 11.491], [4.306, 6.373, 6.095], [8.108, 4.556, 7.15], [7.948, 8.412, 7.783], [8.141, 2.042, 5.898], [8.273, 0.098, 11.611], [7.614, 2.601, 9.731], [7.019, 6.079, 17.099], [1.714, 5.624, 10.587], [4.838, 7.53, 11.11], [8.178, 8.204, 6.162], [6.784, 0.101, 10.986], [1.36, 10.481, 8.367], [1.685, 6.778, 5.968], [1.926, 2.796, 11.278], [6.706, 9.478, 9.807], [1.998, 9.099, 10.386], [8.206, 0.493, 6.452], [6.148, 6.028, 7.899], [8.655, 3.848, 12.392], [6.993, 0.261, 7.547], [1.333, 2.306, 13.947], [3.218, 10.121, 10.749], [1.627, 2.932, 8.496], [8.802, 3.104, 6.975], [10.087, 9.685, 10.043], [5.395, 8.51, 7.48], [6.852, 3.969, 9.401], [8.417, 2.856, 11.129], [4.264, 6.324, 10.253], [9.749, 0.4, 6.966], [2.838, 5.842, 6.622], [2.618, 2.618, 9.802], [7.868, 6.554, 10.945], [6.423, 7.192, 11.176], [6.639, 9.308, 8.215], [1.596, 1.596, 6.276], [9.349, 7.974, 12.882], [2.412, 4.269, 6.336], [4.489, 9.554, 14.557], [6.548, 1.468, 10.138], [9.667, 7.594, 5.973], [8.064, 9.692, 5.457], [3.014, 5.458, 9.723], [0.899, 9.18, 9.217], [7.376, 5.182, 8.467], [8.263, 6.108, 9.442], [0.109, 1.184, 11.902], [3.617, 3.886, 9.679], [4.742, 6.448, 20.732], [4.412, 8.197, 22.542], [3.263, 9.948, 22.117], [7.221, 4.698, 22.496], [8.191, 3.184, 17.423], [9.665, 8.201, 22.54], [7.263, 9.951, 20.537], [6.318, 1.271, 18.814], [0.6, 1.198, 21.01], [1.484, 4.799, 14.678], [5.856, 4.697, 21.018], [6.092, 7.998, 18.894], [3.266, 2.948, 22.114], [1.968, 4.703, 22.493], [10.339, 0.484, 16.145], [7.269, 6.442, 20.535], [0.831, 6.396, 16.976], [6.848, 9.784, 18.095], [4.739, 2.948, 20.723], [4.738, 9.951, 20.732], [9.991, 6.452, 20.727], [1.967, 1.198, 22.483], [9.664, 4.703, 22.543], [3.094, 10.186, 18.656], [2.468, 7.653, 14.822], [8.519, 6.448, 22.12], [5.854, 1.2, 21.021], [9.662, 1.194, 22.538], [8.518, 2.949, 22.125], [8.107, 8.192, 13.879], [2.014, 2.952, 20.53], [5.208, 6.255, 18.056], [4.77, 6.255, 14.227], [7.27, 2.949, 20.538], [5.746, 3.519, 15.962], [9.99, 2.952, 20.734], [0.804, 8.252, 18.927], [10.287, 9.248, 17.429], [9.984, 9.948, 20.722], [7.223, 8.198, 22.488], [2.23, 3.18, 18.357], [2.014, 9.945, 20.529], [2.018, 6.448, 20.53], [9.777, 1.769, 17.458], [7.534, 4.463, 15.592], [4.408, 1.203, 22.542], [8.062, 7.506, 15.873], [3.266, 6.447, 22.118], [8.641, 8.146, 17.787], [3.714, 8.707, 16.152], [1.961, 6.469, 18.508], [5.97, 4.5, 18.905], [3.354, 1.581, 18.586], [3.365, 4.939, 18.197], [0.605, 4.702, 21.015], [0.747, 3.155, 16.624], [1.971, 8.2, 22.487], [0.813, 4.63, 18.934], [9.198, 5.67, 15.669], [8.518, 9.947, 22.119], [7.22, 1.202, 22.497], [0.753, 6.607, 15.036], [4.739, 9.888, 17.575], [4.411, 4.694, 22.537], [0.604, 8.202, 21.012], [5.852, 8.199, 21.018], [8.082, 3.522, 13.873], [4.648, 6.85, 16.137], [4.224, 4.423, 14.03], [0.693, 1.485, 18.815], [6.921, 9.178, 16.167], [8.78, 0.16, 18.115], [3.528, 7.68, 18.225], [6.678, 6.014, 14.553], [5.901, 10.461, 12.329], [7.926, 6.835, 18.845], [2.092, 9.671, 17.019], [10.212, 4.933, 17.265], [10.491, 10.044, 14.584], [4.508, 0.331, 13.334], [10.08, 8.343, 15.628], [8.128, 5.308, 11.959], [6.624, 9.447, 14.175], [0.574, 5.574, 11.868], [6.866, 2.956, 18.673], [2.942, 8.615, 13.221]]}, "structure_after_r2SCAN": {"cell_angstrom": [10.5, 10.5, 28.0], "elements": "O Si Si O O Si Si O O Si O O O O O O Si Si O O O O O Si O O O O O Si O O Si Si Si O O O O O Si O Si O O Si O Si O O O O O O Si Si Si O Si O Si O O O O O Si Si Si O O O O O Hf O O O O O Hf O Hf O Hf O O O O Hf O O O O O Hf O Hf Hf O Hf O O Hf Hf O O O O Hf O O Hf O O Hf Hf O Hf Hf O Hf Hf O O O Hf O O O O Hf O Hf O O Hf Hf O O O O O O O O O Li O Li Li Al O O Li Li Al Li", "tags": "10001001011011011111001100001111101001110010110010011001110010110010011122221221212122121122222112222121121211221221121211111121211221122211111111111111111111", "positions_angstrom": [[10.434, 3.793, 12.405], [0.858, 0.258, 6.844], [0.683, 7.931, 6.496], [0.767, 7.976, 8.126], [3.28, 2.935, 15.835], [5.648, 7.048, 6.751], [1.409, 3.101, 6.909], [4.442, 7.312, 12.573], [6.904, 7.275, 5.698], [0.954, 2.512, 12.327], [10.34, 9.366, 12.698], [8.52, 2.298, 8.371], [4.867, 1.73, 14.105], [4.444, 8.94, 10.492], [2.857, 6.079, 8.216], [3.211, 10.383, 12.303], [1.82, 3.26, 15.114], [4.715, 3.053, 14.95], [9.052, 7.668, 11.273], [3.327, 1.017, 9.869], [10.346, 3.455, 6.651], [1.143, 9.414, 5.962], [10.578, 6.797, 13.13], [9.896, 10.36, 11.46], [4.306, 6.373, 6.095], [8.108, 4.556, 7.15], [7.948, 8.412, 7.783], [8.141, 2.042, 5.898], [8.338, 0.122, 11.621], [7.637, 2.614, 9.723], [7.234, 6.005, 16.979], [1.932, 5.582, 10.65], [4.941, 7.469, 11.028], [8.178, 8.204, 6.162], [6.866, 0.099, 10.97], [1.36, 10.481, 8.367], [1.685, 6.778, 5.968], [2.068, 2.772, 11.231], [6.75, 9.48, 9.802], [2.001, 9.103, 10.386], [8.206, 0.493, 6.452], [6.148, 6.028, 7.899], [8.784, 3.828, 12.328], [6.993, 0.261, 7.547], [1.495, 2.26, 13.866], [3.271, 10.078, 10.705], [1.627, 2.932, 8.496], [8.802, 3.104, 6.975], [10.083, 9.704, 10.006], [5.395, 8.51, 7.48], [6.852, 3.969, 9.401], [8.517, 2.86, 11.064], [4.455, 6.248, 10.151], [9.749, 0.4, 6.966], [2.838, 5.842, 6.622], [2.694, 2.583, 9.737], [7.98, 6.535, 10.905], [6.541, 7.196, 11.134], [6.639, 9.308, 8.215], [1.596, 1.596, 6.276], [9.508, 7.942, 12.79], [2.412, 4.269, 6.336], [4.664, 9.453, 14.473], [6.587, 1.48, 10.168], [9.667, 7.594, 5.973], [8.064, 9.692, 5.457], [3.141, 5.41, 9.685], [0.899, 9.18, 9.217], [7.376, 5.182, 8.467], [8.327, 6.078, 9.4], [0.198, 1.188, 11.835], [3.712, 3.83, 9.559], [5.019, 6.355, 20.603], [4.689, 8.104, 22.414], [3.54, 9.854, 21.988], [7.498, 4.605, 22.368], [8.426, 3.101, 17.31], [9.942, 8.107, 22.412], [7.541, 9.858, 20.409], [6.563, 1.189, 18.696], [0.877, 1.105, 20.882], [1.713, 4.748, 14.572], [6.134, 4.604, 20.89], [6.335, 7.905, 18.767], [3.544, 2.854, 21.986], [2.246, 4.61, 22.364], [10.588, 0.411, 16.049], [7.546, 6.349, 20.407], [1.025, 6.329, 16.863], [7.076, 9.696, 17.973], [5.017, 2.855, 20.595], [5.015, 9.857, 20.604], [10.268, 6.358, 20.599], [2.244, 1.105, 22.354], [9.941, 4.61, 22.415], [3.346, 10.136, 18.542], [2.648, 7.588, 14.741], [8.797, 6.355, 21.992], [6.132, 1.107, 20.893], [9.939, 1.1, 22.41], [8.795, 2.856, 21.997], [8.264, 8.127, 13.786], [2.291, 2.859, 20.402], [5.425, 6.167, 17.931], [4.97, 6.152, 14.112], [7.547, 2.855, 20.41], [5.947, 3.44, 15.92], [10.267, 2.859, 20.606], [1.043, 8.157, 18.808], [10.516, 9.17, 17.323], [10.261, 9.855, 20.593], [7.5, 8.104, 22.36], [2.496, 3.104, 18.203], [2.291, 9.852, 20.401], [2.296, 6.354, 20.402], [10.016, 1.685, 17.354], [7.741, 4.391, 15.51], [4.686, 1.109, 22.414], [8.277, 7.438, 15.764], [3.543, 6.354, 21.99], [8.865, 8.068, 17.673], [3.905, 8.603, 16.059], [2.183, 6.38, 18.375], [6.227, 4.412, 18.786], [3.623, 1.522, 18.468], [3.608, 4.856, 18.066], [0.882, 4.609, 20.887], [0.938, 3.1, 16.51], [2.248, 8.107, 22.359], [1.073, 4.538, 18.805], [9.402, 5.594, 15.55], [8.795, 9.854, 21.99], [7.497, 1.109, 22.369], [0.948, 6.542, 14.92], [4.971, 9.799, 17.468], [4.688, 4.6, 22.409], [0.881, 8.108, 20.884], [6.129, 8.106, 20.89], [8.221, 3.441, 13.795], [4.859, 6.754, 16.013], [4.441, 4.318, 13.953], [0.954, 1.372, 18.688], [7.139, 9.114, 16.052], [9.016, 0.079, 17.999], [3.759, 7.577, 18.099], [6.867, 5.92, 14.445], [5.982, 10.374, 12.281], [8.133, 6.735, 18.69], [2.317, 9.595, 16.931], [10.435, 4.842, 17.147], [10.7, 9.992, 14.487], [4.62, 0.255, 13.292], [10.286, 8.286, 15.512], [8.255, 5.301, 11.926], [6.812, 9.424, 14.099], [0.683, 5.542, 11.809], [7.104, 2.87, 18.548], [3.103, 8.533, 13.147]]}, "run_times": ["melt and quench of 2 cells with the learned potential PET-MAD, 64 runs (158 atoms): 1,994 to 8,509 s each on 4 vCPUs (AMD EPYC, Intel Xeon).", "r²SCAN relaxation, 126 runs (158 atoms): 89 to 1,089 s each on 16 vCPUs (AMD EPYC, Intel Xeon).", "HSE06 single point, 4 runs (158 atoms): 384 to 628 s each on 16 vCPUs (AMD EPYC, Intel Xeon)."]}